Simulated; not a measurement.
{"formula": "Zr2RhIr3Si4", "space_group": "P-4m2", "property": "band gap", "method": {"name": "HSE06, without phonons or spin–orbit coupling", "program": "dft", "known_error": "In our tests HSE06 closed several narrow gaps, of up to 0.3 eV, and an optical one of 0.75 eV. A zero can also be false where the real crystal has a lower symmetry."}, "structure": {"cell": {"a": 4.02, "c": 9.703}, "sites": [["Zr", "2g", 0, 0.5, 0.2535], ["Rh", "1a", 0, 0, 0], ["Ir", "1b", 0.5, 0.5, 0], ["Ir", "2g", 0, 0.5, 0.6295], ["Si", "1c", 0.5, 0.5, 0.5], ["Si", "1d", 0, 0, 0.5], ["Si", "2g", 0, 0.5, 0.8669]], "relaxed_in": "r²SCAN", "starting_structure": "a calculated one from the Alexandria database"}, "values": {"band_gap_eV": 0.0, "band_gap_with_spin_orbit_eV": null}, "ground_state": {"method": "r²SCAN", "program": "dft", "energy_above_hull_meV_per_atom": 26, "band_gap_eV": 0.0, "band_gap_with_spin_orbit_eV": 0.0, "magnetic_order": "none"}, "notes_on_the_results": {"notes": ["HSE06 with spin–orbit coupling wasn't run, since so plain a metal would have no gap with it either."]}, "run_times": {"this_property": ["HSE06 single point with band energies (10 atoms, 147 k-points, bands at 9 k-points): 42 s on 16 vCPUs (AMD EPYC)."]}}